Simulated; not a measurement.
{"formula": "TiB", "space_group": "Pnma", "property": "relaxed structure and ground state", "method": {"name": "vdW-DF2", "program": "VASP 6.6.1", "in_general": "The crystal is relaxed with density functional theory in VASP, a plane-wave PAW code, using vdW-DF2, a nonlocal van der Waals functional, with spin. DFT starts from a learned potential's guess (PET-MAD or PET-OMat) where that lies near the starting structure, and from the starting structure too where the guess goes far. A few collinear magnetic orders are tried wherever a moment survives, and the relaxation keeps the starting symmetry unless such an order lowers it. All this is at 0 K, for perfectly ordered crystals, without zero-point energy, spin–orbit coupling or a Hubbard U. VASP gives the energies, forces and stresses, and our own optimiser moves the atoms and the cell, with the stress corrected for the finite cutoff."}, "values": {"volume_Å3_per_atom": 11.0, "density_g_per_cm3": 4.43, "formation_energy_eV_per_atom": -0.693, "band_gap_eV": 0.0, "magnetic_order": "none"}, "structure": {"cell": {"a": 6.192, "b": 3.072, "c": 4.625}, "sites": [["Ti", "4c", 0.177, 0.25, 0.1218], ["B", "4c", 0.0296, 0.25, 0.5957]], "relaxed_in": "vdW-DF2", "starting_structure": "a measured one from the Crystallography Open Database", "before_relaxation": {"space_group": "Pnma", "cell": {"a": 6.12, "b": 3.06, "c": 4.56}, "sites": [["Ti", "4c", 0.177, 0.25, 0.123], ["B", "4c", 0.029, 0.25, 0.603]]}}, "measured": ["Measured at an unlisted temperature: a = 6.120 Å, b = 3.060 Å and c = 4.560 Å (Wyckoff, Crystal Structures, volume 1, 1963; COD 9008946). The relaxed volume is 3.0% larger. In the measured cell, the relaxed fractional coordinates put every atom within 0.04 Å of its measured place."], "notes_on_the_results": {"notes": ["Relaxed TiB: space group Pnma, 8 atoms in the primitive cell, 11.00 Å³ per atom, 4.43 g/cm³", "Neighbours: Ti has 7 B at 2.37 to 2.60 Å and 10 Ti at 2.90 to 3.32 Å. B has 2 B at 1.81 Å (116° apart) and 7 Ti at 2.37 to 2.60 Å.", "Formation energy: −0.693 eV per atom, from hcp Ti (space group P6_3/mmc) and α-rhombohedral B (space group R-3m).", "Magnetism: no moments. No lower state came from starting with parallel spins.", "Band gap (vdW-DF2): none, so it is a metal. The density of states at the Fermi level, averaged over about 0.1 eV, is 0.53 per eV per atom."]}, "run_times": {"this_calculation": ["VASP, vdW-DF2 single point, 4 runs (8 atoms): from 29 s (48 k-points, spin-polarised, light settings) to 75 s (280 k-points, spin-polarised, light settings) on 16 vCPUs, summing to 3.6 min.", "The learned potential PET-OMat, finite-difference Hessian to precondition DFT's relaxation, 2 runs (8 atoms): 9 to 10 s each on 4 vCPUs (Intel Xeon).", "VASP, vdW-DF2 relaxation, 2 runs (8 atoms): 2.2 min (500 k-points, 3 steps) and 3.3 min (210 k-points, 5 steps) on 16 vCPUs (AMD EPYC).", "VASP, vdW-DF2 single point with band energies (8 atoms, 500 k-points, bands at 212 k-points): 3.2 min on 16 vCPUs (AMD EPYC).", "Together these used 3.3 vCPU-hours."]}}